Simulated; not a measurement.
{"formula": "Ni5Ge", "space_group": "C2/m", "property": "relaxed structure and formation energy", "method": {"name": "r²SCAN", "program": "dft", "known_error": "On magnetic metals in our tests, it missed measured formation enthalpies by 0.08 eV per atom and volumes by 2% on average. Its competing phases and elements may have used one too. Put on one zero, their energies agreed within 0.13 meV per atom in nine of ten, but about one magnetic run in fifty ended in another state."}, "notes": ["A learned potential took the relaxation's first steps, and DFT finished it. No distortion of lower symmetry was looked for, except any that an order of spins or orbitals brings, so the crystal may be unstable against one.", "The hull is built from a list of measured and predicted phases of these elements, in the same method. Most of those were relaxed by a learned potential and then loosely by DFT, which in a few left the potential's cell as it was.", "In our tests the cohesive energies of 22 transition metals missed by 0.4 eV per atom on average, and a compound carries its elements' errors in proportion.", "The states at the Fermi level are averaged over about 0.1 eV.", "A label such as Ni1 counts that element's sites, in the structure's order.", "The formation energy is relative to ferromagnetic fcc Ni and diamond Ge.", "r²SCAN can give a metal moments that are too large, or that the real one lacks, and can choose the wrong order."], "values": {"formation_energy_eV_per_atom": -0.121, "energy_above_hull_meV_per_atom": 42, "cohesive_energy_eV_per_atom": 4.65, "band_gap_eV": 0.0, "states_at_fermi_level_per_eV_per_atom": 0.9, "unenhanced_sommerfeld_coefficient_mJ_per_K2_per_mol_of_atoms": 2.13, "density_g_per_cm3": 9.33, "volume_Å3_per_atom": 10.87, "magnetic_order": "ferromagnetic", "kind_of_order_is_decided_in_this_method": true, "net_moment_μB_per_formula_unit": 1.86, "dimensions_of_bonding": 3, "is_polar": false, "nearest_neighbours_Å": {"Ni–Ni": 2.45, "Ni–Ge": 2.46}, "neighbours": {"Ni1": "10 Ni (4 at 2.47, 2 at 2.48 and 4 at 2.50 Å) and 2 Ge at 2.48 Å [cuboctahedron]", "Ni2": "9 Ni at 2.45 to 2.51 Å and 3 Ge (1 at 2.46 and 2 at 2.49 Å) [cuboctahedron]", "Ni3": "10 Ni at 2.45 to 2.51 Å and 2 Ge at 2.51 Å [cuboctahedron]", "Ge": "12 Ni at 2.46 to 2.51 Å [cuboctahedron]"}, "shortest_distances_of_other_pairs_Å": {"Ge–Ge": 3.55}, "lowest_mixture_of_other_formulas": [{"formula": "Ni3Ge", "space_group": "Pm-3m", "share_of_atoms": 0.667, "formation_energy_eV_per_atom": -0.244, "structure_is_from": "the Materials Project"}, {"formula": "Ni", "share_of_atoms": 0.333}], "energy_above_that_mixture_meV_per_atom": 42}, "structure": {"cell": {"a": 7.762, "b": 3.553, "c": 4.955, "beta": 107.41}, "sites": [["Ni", "2a", 0, 0, 0], ["Ni", "4i", 0.3324, 0, 0.6681], ["Ni", "4i", 0.3344, 0, 0.1627], ["Ge", "2c", 0, 0, 0.5]], "relaxed_in": "r²SCAN", "before_relaxation": {"source": "a calculated one from the Alexandria database", "space_group": "C2/m", "cell": {"a": 7.831, "b": 3.587, "c": 5.025, "beta": 107.24}, "sites": [["Ni", "2a", 0, 0, 0], ["Ni", "4i", 0.3333, 0, 0.669], ["Ni", "4i", 0.3336, 0, 0.1629], ["Ge", "2c", 0, 0, 0.5]]}}, "notes_on_the_results": {"notes": ["Another structure of this formula, one built by analogy with a form of Pd₅Ge, in space group Cmme, is level with the crystal, and has nearly the same volume."]}, "run_times": {"relaxation_and_ground_state": ["The learned potential PET-OMat, first guess at the structure, which DFT may not use (6 atoms): 8 s on 4 vCPUs (AMD EPYC).", "r²SCAN single point, 3 runs (6 atoms, spin-polarised): from 42 s (162 k-points) to 77 s (784 k-points, light settings) on 4 vCPUs, summing to 2.9 min.", "r²SCAN single point, 2 runs (12 atoms, 392 k-points, spin-polarised, light settings): 46 to 68 s each on 16 vCPUs.", "r²SCAN relaxation, 2 runs (spin-polarised): 15 s (6 atoms, 576 k-points, 5 steps) and 17 s (12 atoms, 288 k-points, 6 steps) on 16 vCPUs (AMD EPYC).", "r²SCAN single point, 3 runs (6 atoms, 784 k-points, light settings): from 16 s to 28 s (spin-polarised) on 4 vCPUs (Intel Xeon), summing to 63 s.", "r²SCAN single point, 24 runs (spin-polarised): from 7 s (12 atoms, 392 k-points, light settings) to 1.7 min (24 atoms, 200 k-points, light settings) on 16 vCPUs, summing to 8.1 min.", "r²SCAN single point with band energies, 2 runs (6 atoms, 1,568 k-points, spin-polarised): 20 s (bands at 463 k-points) and 25 s (bands at 462 k-points) on 16 vCPUs (AMD EPYC).", "Together these used 3.3 vCPU-hours."]}}